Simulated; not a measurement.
{"formula": "Dy2Be2GeO7", "space_group": "P-42_1m", "property": "piezoelectric response", "method": {"name": "r²SCAN, from the Berry phases and stresses of strained cells, the Born charges and the vibrations at Γ, at 0 K", "program": "our DFT code", "known_error": "In our tests of r²SCAN on three crystals like wurtzite, d₃₃ was 2 to 20% from the measured one, and a soft crystal's coefficients, or those whose electrons' and atoms' parts largely cancel, can be much further off; none of those tests used our PAW files with 4f in the core."}, "notes": ["The coefficients are the independent ones of one domain, in Voigt's notation, with x along a and y in the plane of a and b. e is for a held strain, and d for a free crystal. Both change sign in the inverted crystal.", "The remaining notes are on the crystal's structure and ground state.", "Dy is calculated as trivalent, with its 4f electrons held in the core, so their moment and levels are left out. Its PAW file is pslibrary's, regenerated with an added f projector that was set by agreement with VASP.", "The gap in r²SCAN is usually too narrow, but the 4f levels that are left out, above all Pr's and Tb's, can really lie inside a wide gap, and make the real one narrower still."], "structure": {"cell": {"a": 7.382, "c": 4.777}, "sites": [["Dy", "4e", 0.1582, 0.6582, 0.4945], ["Be", "4e", 0.3648, 0.8648, 0.0479], ["Ge", "2a", 0, 0, 0], ["O", "2c", 0, 0.5, 0.8145], ["O", "4e", 0.3578, 0.8578, 0.7177], ["O", "8f", 0.0811, 0.1712, 0.7832]], "relaxed_in": "r²SCAN", "starting_structure": "a measured one from the Crystallography Open Database"}, "values": {"largest_longitudinal_e_C_per_m2": 0.28, "largest_longitudinal_d_pC_per_N": 1.6, "largest_shear_d_pC_per_N": 3.3, "size_of_hydrostatic_d_pC_per_N": 0.0, "largest_longitudinal_g_mV_m_per_N": 15.4, "largest_thickness_coupling_k2_percent": 0.3, "largest_shear_thickness_coupling_k2_percent": 0.7, "largest_clamped_film_e31f_C_per_m2": 0.3, "largest_harvesting_figure_GPa": 0.79, "e_C_per_m2": {"e14": 0.26, "e36": 0.21}, "d_pC_per_N": {"d14": 3.3, "d36": 2.0}, "elastic_constants_GPa": {"C11": 298, "C12": 130, "C13": 94.5, "C33": 294, "C44": 79.1, "C66": 105}}, "ground_state": {"method": "r²SCAN", "program": "our DFT code", "energy_above_hull_meV_per_atom": 0, "magnetic_order_without_4f_moments": "none"}, "notes_on_the_results": {"notes": ["The longitudinal e is largest in size along (x, y, z) = (0.58, 0.58, 0.58), at +0.28 C/m². Of that, +0.09 comes from the electrons with the atoms held, and +0.19 from the atoms' shifts, to which the vibration at 170 cm⁻¹ (42% Dy, 27% O and 26% Ge, by kinetic energy) gives +0.25.", "A plate's most nearly longitudinal thickness vibration has a coupling k² of up to 0.3%, with the plate's normal along (x, y, z) = (0.55, 0.55, 0.63). Along it, the static permittivity with the cell held is 11.8, and the stiffness against stretching is 284 GPa. A shear thickness vibration's k² is up to 0.7%, with the normal along the lattice's [110]. Its motion is along (x, y, z) = (0.00, 0.00, 1.00), with an e of 0.26 C/m² in size and a stiffness at zero field of 79.1 GPa. The static permittivity along that normal is 13.4.", "In a film that its substrate holds in the plane, the transverse coefficient e₃₁,f, which is the charge on its faces for a stretch in the plane, is up to 0.30 C/m² in size, with the film's normal along (x, y, z) = (0.44, 0.78, 0.44). With that normal, e₃₁,f is −0.30 C/m² for a stretch along (x, y, z) = (−0.64, −0.07, 0.76), against −0.09 for one across that. Of the −0.30, −0.08 comes from the electrons with the atoms held, and −0.22 from the atoms' shifts, to which the vibration at 170 cm⁻¹ (42% Dy, 27% O and 26% Ge, by kinetic energy) gives −0.35. The harvesting figure e₃₁,f²/ε is up to 0.79 GPa, with the normal along (x, y, z) = (0.45, 0.76, 0.47), where the film's relative permittivity is 12.5.", "In size, the largest longitudinal d is 1.6 pC/N, along (x, y, z) = (0.58, 0.58, 0.58). The largest voltage coefficient g of a plate with electrodes on its faces, which is d over the free crystal's permittivity, both along its normal, is 15.4 mV m/N, along (x, y, z) = (0.55, 0.55, 0.62). The largest shear coefficient of any cut is 3.3 pC/N in size, with the field along a, and the shear in the plane normal to the field. The crystal isn't polar, so an equal pressure on all sides gives no polarisation."]}, "run_times": {"this_property": ["Our DFT code, r²SCAN DFPT Γ-point phonons, permittivity and Born charges with their ground state (24 atoms, 45 k-points, 96-point k-mesh for the field's response in a reduced basis): 5.4 min on 16 vCPUs (AMD EPYC).", "Our DFT code, r²SCAN single point with Berry-phase polarisation, 3 runs (24 atoms, 96 k-points): 24 to 35 s each on 4 vCPUs (AMD EPYC), summing to 92 s.", "Our DFT code, r²SCAN single point with Berry-phase polarisation, 2 runs (24 atoms, 96 k-points): 14 to 15 s each on 16 vCPUs (AMD EPYC).", "Together these used 1.7 vCPU-hours."]}}